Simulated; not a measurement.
{"formula": "LaMnPt2", "space_group": "R-3m", "property": "magnetocrystalline anisotropy and orbital moments", "method": {"name": "r²SCAN with spin–orbit coupling, in the projected form, by second variation, summed by tetrahedra", "program": "dft", "known_error": "On 20 ferromagnetic metals in our tests, given their measured structures and orders, it had the measured easy direction for 16 and the anisotropy constant within a factor of two for 10, but another order can reverse its sign. r²SCAN has no unique form for spins that can tilt. On 60 random magnets with small cells, in the DFT code but with smearing, older PAW data and coarser k-meshes, the spin–orbit part in its multicollinear form, which we trust less, differed from the projected form's by a median of 21%, and had the other sign for 6. In the projected form, second variation came within 10% of self-consistent runs for 56 of the 58 of those that had both."}, "notes": ["With so heavy an element, second variation can be a third off a self-consistent result.", "The anisotropy is for 0 K, and includes the dipolar energy. We haven't tested the orbital moments against measurements.", "The remaining notes are on the crystal's structure and ground state.", "r²SCAN can give a metal moments that are too large, or that the real one lacks, and can choose the wrong order."], "caution": "The crystal's structure or ground state is in some doubt; see the notes after the results.", "values": {"anisotropy_constant_MJ_per_m3": 1.36, "anisotropy_energy_meV_per_magnetic_atom": 0.72, "easy_axis": "[0.50 1 −0.12]", "hard_axis": "[0.50 1 0.53]", "direction_is_clear_of_the_k_point_error": true, "orbital_moments_μB": {"spins along [0.50 1 −0.12]": {"Mn": 0.007, "Pt": 0.009}, "spins along a": {"Mn": 0.018, "Pt": 0.011}}}, "structure": {"cell": {"a": 4.404, "c": 15.14}, "sites": [["La", "3a", 0, 0, 0], ["Mn", "3b", 0, 0, 0.5], ["Pt", "6c", 0, 0, 0.2103]], "relaxed_in": "r²SCAN", "starting_structure": "a calculated one from the Alexandria database"}, "ground_state": {"method": "r²SCAN", "program": "dft", "energy_above_hull_meV_per_atom": 39, "magnetic_order": "antiferromagnetic"}, "notes_on_the_results": {"notes": ["In the calculated order, spins are opposed in 2/3 of the Mn–Mn pairs at 4.40 Å and in 1/3 at 5.65 Å. The real crystal's pattern can be another.", "Spin–orbit coupling is added to the collinear state by second variation. In r²SCAN the spin moments within atomic spheres are Mn ±4.01, Pt ±0.04 μB.", "The easiest direction is [0.50 1 −0.12]. Spins along a cost 0.72 meV per magnetic atom more, and along [0.50 1 0.53], the hardest, 2.63. The barrier between the first two is K = 1.36 MJ/m³, to within about 0.12 from the k-points and how they are summed. The order has less symmetry than the crystal, and this is for the domain whose spins are reversed by the shortest step along [110] and kept by that along a.", "In meV per magnetic atom, the energy along a less that along [0.50 1 −0.12] is made of +0.64 from spin–orbit coupling in second variation with smearing, +0.12 from removing the smearing and −0.05 from the dipolar fields between the atoms (without a sample's shape). Half the change in each element's spin–orbit energy is La +0.04, Mn −0.03, Pt +0.43. That splits what two elements cause together equally between them, and would add up to the first part if second order were exact.", "Orbital moments are means over a site's atoms, projected on orthogonalised (Löwdin) atomic orbitals, in second variation, and positive where parallel to the atom's spin.", "The dipolar part is summed over the spin density of the run without spin–orbit coupling. It leaves out each atom's field on itself, taking an atom to be all the points that lie nearest to it. With touching spheres as the atoms, it would be −0.04 meV per magnetic atom, in place of −0.05.", "In its projected form, r²SCAN sees the spin density only along the direction that is being tested, so a tilt of the spins away from that direction has no exchange field.", "The finest k-mesh has 6,480 points. The directions' energies are summed on it by tetrahedra, which have no smearing but converge more slowly with the k-mesh. The density, the spin and orbital moments and the elements' shares have a Gaussian smearing of 0.1 eV. The PAW data and the cutoff, of 627 eV, are the defaults of the DFT code.", "The remaining notes are on the crystal's structure and ground state.", "In its magnetic order, a distortion strains the crystal by up to 0.3% and shifts atoms by up to 0.01 Å, which is averaged out in the structure that is given."]}, "run_times": {"this_property": ["r²SCAN single point (8 atoms, 240 k-points, spin-polarised): 36 s on 8 vCPUs (Intel Xeon).", "NumPy and SciPy, dipolar sum over the spin density: 5 s on 8 vCPUs (Intel Xeon).", "r²SCAN single point with force-theorem magnetic anisotropy, continued from the converged state, 2 runs (8 atoms, 240 k-points, spin-polarised): 9.2 min (1,920-point k-mesh for the non-self-consistent bands) and 23 min (6,480-point k-mesh for the non-self-consistent bands) on 8 vCPUs (Intel Xeon).", "Together these used 4.3 vCPU-hours."]}}